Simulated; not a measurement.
{"formula": "Ba8RhIr2", "space_group": "C2/m", "property": "one free layer's structure and bands, and the energy to peel it off the crystal", "method": {"name": "r²SCAN+rVV10", "program": "dft", "known_error": "In our tests its exfoliation energies lay within the wide scatter of measurements for three crystals and 35% under the one measurement for a fourth, and of gapless layers only graphene has been compared, whose work function it put 0.3 eV too low."}, "notes": ["The layer's values leave out spin–orbit coupling.", "The layer was relaxed with about 14 Å of vacuum between its images, keeping its symmetry, and wasn't tested for distortions or unstable vibrations. Its cell is converged to about 0.3% by its stress, with any steps made between relaxations in fixed cells.", "The space group and the ground state are the bulk crystal's, as are the sizes of the errors in the later notes, though their warnings about the method hold for the layer too."], "caution": "Some of these results are doubtful; see the notes after them.", "values": {"exfoliation_energy_meV_per_Å2": 35.5, "exfoliation_energy_meV_per_atom": 211, "exfoliation_energy_from_a_better_stacking_meV_per_Å2": 36.1, "layer_band_gap_eV": 0.0, "layer_states_at_fermi_level_per_eV_per_atom": 0.86, "layer_work_function_eV": 2.53, "layer_magnetic_order": null, "layer_thickness_between_outermost_nuclei_Å": 4.51, "layer_strain_when_freed_percent": {"least": 0.4, "greatest": 0.5}, "layer_spacing_in_the_crystal_Å": 7.58, "shortest_contact_between_layers_Å": 4.58}, "structure": {"free_layer": {"layer_group_in_its_standard_setting": "c2/m11", "cell": {"a": 8.565, "b": 8.565, "gamma": 115.62}, "columns": ["element", "x", "y", "height_Å"], "atoms": [["Ba", 0.614, 0.386, -2.255], ["Ba", 0.1278, 0.8722, -2.247], ["Ba", 0.0997, 0.3704, -1.227], ["Ba", 0.6296, 0.9003, -1.227], ["Ba", 0.3704, 0.0997, 1.227], ["Ba", 0.9003, 0.6296, 1.227], ["Ba", 0.8722, 0.1278, 2.247], ["Ba", 0.386, 0.614, 2.255], ["Rh", 0.0, 0.0, 0.0], ["Ir", 0.7338, 0.2662, -0.11], ["Ir", 0.2662, 0.7338, 0.11]], "relaxed_in": "r²SCAN+rVV10"}, "bulk_crystal": {"cell": {"a": 14.428, "b": 9.089, "c": 7.594, "beta": 93.07}, "sites": [["Ba", "4i", 0.1353, 0, 0.2981], ["Ba", "4i", 0.3842, 0, 0.705], ["Ba", "8j", 0.1332, 0.2315, 0.8334], ["Rh", "2a", 0, 0, 0], ["Ir", "4i", 0.2727, 0, 0.9895]], "relaxed_in": "r²SCAN+rVV10", "starting_structure": "a calculated one from the Alexandria database"}}, "ground_state": {"method": "r²SCAN+rVV10", "program": "dft", "energy_above_hull_meV_per_atom": 71, "magnetic_order": "ferromagnetic", "kind_of_order_is_decided_in_this_method": false}, "notes_on_the_results": {"notes": ["Those differ slightly, which adds to the error of any difference between the runs, and can by itself fail a check.", "By an estimate from runs of rigid layers, the crystal would gain 0.6 meV/Å² by sliding its layers to another stacking.", "The crystal's moments died in the free layer, and its values are without them. But its runs passed through a lower state on the way, so it may well be magnetic, and no order is given.", "The shortest contact between the crystal's layers is Ba–Ba, which may be partly a chemical bond, unlike those in the van der Waals crystals of our tests.", "The remaining notes are on the crystal's structure and ground state.", "The magnetic order is undecided, since no order with opposed spins was tried. DFT often gives a metal weak moments that the real one lacks, so this one's may not be real."]}, "run_times": {"this_property": ["r²SCAN+rVV10 single point, 10 runs (11 atoms, 441 k-points, spin-polarised): 2.0 to 17 min each on 16 vCPUs, summing to 59 min.", "r²SCAN+rVV10 single point, 5 runs (11 atoms, 49 k-points, cell with vacuum): from 26 s to 2.2 min (spin-polarised) on 16 vCPUs (AMD EPYC), summing to 7.7 min.", "r²SCAN+rVV10 relaxation in a fixed cell, 5 runs (11 atoms, 49 k-points, cell with vacuum): from 58 s (2 steps) to 5.6 min (13 steps) on 16 vCPUs, summing to 16 min.", "r²SCAN+rVV10 single point with band energies (11 atoms, 49 k-points, bands at 77 k-points, cell with vacuum): 57 s on 16 vCPUs (AMD EPYC).", "Together these used 22 vCPU-hours."]}}